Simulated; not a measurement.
{"formula": "Ba3Ti2O7", "space_group": "I4/mmm", "property": "infrared spectrum", "method": {"name": "r²SCAN, from the harmonic vibrations at Γ and the Born charges", "program": "dft", "known_error": "In our tests of r²SCAN on 200 measured infrared and Raman lines of 41 crystals, half of the frequencies were within 1.6% and nine in ten within 7%, soft ones worst, but no intensity was compared with a measurement."}, "notes": ["By symmetry, the optical modes are 4A1g + B1g + 5Eg, seen in Raman spectra alone; 5A2u + 6Eu, seen in infrared spectra alone; and B2u, seen in neither.", "Only a few kinds of bond are examined in naming a mode's motion, so it may also stretch others.", "The lines are at their harmonic, transverse frequencies, and a negative one is imaginary. Stability away from Γ wasn't calculated. Intensities are areas, averaged over directions and for a mole of the formula as it's written. A relative one has the largest as 100, and is null where symmetry forbids the line. Brackets give the direction of the field that is absorbed. Only the main shares of the kinetic energy are given.", "The remaining notes are on the crystal's structure and ground state.", "The gap in r²SCAN is typically 20 to 30% too narrow, by our tests."], "caution": "Some of these results are doubtful; see the notes after them.", "structure": {"cell": {"a": 4.004, "c": 21.34}, "sites": [["Ba", "2a", 0, 0, 0], ["Ba", "4e", 0, 0, 0.1833], ["Ti", "4e", 0, 0, 0.405], ["O", "2b", 0, 0, 0.5], ["O", "4e", 0, 0, 0.3142], ["O", "8g", 0, 0.5, 0.0945]], "relaxed_in": "r²SCAN", "starting_structure": "a calculated one from the Alexandria database"}, "values": {"infrared_active_lines": 11, "strongest_line_cm-1": null, "as_calculated_for_the_unstable_structure": {"strongest_line_cm-1": null, "its_intensity_km_per_mol": null, "total_intensity_km_per_mol": 19609, "highest_polar_longitudinal_frequency_cm-1": 643, "lines": [{"frequency_cm-1": -166, "symmetry": "Eu (⊥ c)", "relative_intensity": 100, "raman_active": false, "kinetic_energy": "O 52%, Ti 48%", "motion": "stretches Ti–O"}, {"frequency_cm-1": -142, "symmetry": "Eg", "relative_intensity": null, "raman_active": true, "kinetic_energy": "Ti 65%, O 35%", "motion": "stretches Ti–O"}, {"frequency_cm-1": 83, "symmetry": "Eg", "relative_intensity": null, "raman_active": true, "kinetic_energy": "Ba 84%"}, {"frequency_cm-1": 100, "symmetry": "Eu (⊥ c)", "relative_intensity": 0, "raman_active": false, "kinetic_energy": "Ba 99%"}, {"frequency_cm-1": 128, "symmetry": "A1g", "relative_intensity": null, "raman_active": true, "kinetic_energy": "Ba 91%"}, {"frequency_cm-1": 140, "symmetry": "A2u (∥ c)", "relative_intensity": 2, "raman_active": false, "kinetic_energy": "Ba 94%"}, {"frequency_cm-1": 172, "symmetry": "Eu (⊥ c)", "relative_intensity": 5, "raman_active": false, "kinetic_energy": "Ba 34%, O 33%, Ti 32%"}, {"frequency_cm-1": 181, "symmetry": "Eg", "relative_intensity": null, "raman_active": true, "kinetic_energy": "O 56%, Ti 28%, Ba 15%"}, {"frequency_cm-1": 182, "symmetry": "A2u (∥ c)", "relative_intensity": 5, "raman_active": false, "kinetic_energy": "O 41%, Ba 35%, Ti 24%"}, {"frequency_cm-1": 237, "symmetry": "A1g", "relative_intensity": null, "raman_active": true, "kinetic_energy": "Ti 56%, O 36%"}, {"frequency_cm-1": 265, "symmetry": "Eu (⊥ c)", "relative_intensity": 0, "raman_active": false, "kinetic_energy": "O 99%"}, {"frequency_cm-1": 279, "symmetry": "Eg", "relative_intensity": null, "raman_active": true, "kinetic_energy": "O 100%"}, {"frequency_cm-1": 304, "symmetry": "A2u (∥ c)", "relative_intensity": 34, "raman_active": false, "kinetic_energy": "Ti 51%, O 47%", "motion": "stretches Ti–O"}, {"frequency_cm-1": 319, "symmetry": "Eu (⊥ c)", "relative_intensity": 0, "raman_active": false, "kinetic_energy": "O 100%"}, {"frequency_cm-1": 320, "symmetry": "B2u", "relative_intensity": null, "raman_active": false, "kinetic_energy": "O 100%"}, {"frequency_cm-1": 337, "symmetry": "B1g", "relative_intensity": null, "raman_active": true, "kinetic_energy": "O 100%"}, {"frequency_cm-1": 457, "symmetry": "Eg", "relative_intensity": null, "raman_active": true, "kinetic_energy": "O 96%", "motion": "stretches Ti–O"}, {"frequency_cm-1": 466, "symmetry": "A2u (∥ c)", "relative_intensity": 0, "raman_active": false, "kinetic_energy": "O 90%"}, {"frequency_cm-1": 470, "symmetry": "A1g", "relative_intensity": null, "raman_active": true, "kinetic_energy": "O 93%"}, {"frequency_cm-1": 471, "symmetry": "Eu (⊥ c)", "relative_intensity": 2, "raman_active": false, "kinetic_energy": "O 96%", "motion": "stretches Ti–O"}, {"frequency_cm-1": 600, "symmetry": "A1g", "relative_intensity": null, "raman_active": true, "kinetic_energy": "O 65%, Ti 34%", "motion": "stretches Ti–O"}, {"frequency_cm-1": 608, "symmetry": "A2u (∥ c)", "relative_intensity": 0, "raman_active": false, "kinetic_energy": "O 99%", "motion": "stretches Ti–O"}]}}, "ground_state": {"method": "r²SCAN", "program": "dft", "energy_above_hull_meV_per_atom": 7, "magnetic_order": "none"}, "notes_on_the_results": {"notes": ["The mode at 166i cm⁻¹ would give the strongest line if its frequency were real. No line or strength counts as a value, since the structure is unstable.", "The Born charges, as means over directions and each element's atoms, are 2.74 for Ba, 6.41 for Ti and −3.01 for O. A line's dipole needn't follow from the mean Born charges, since their principal values run from −5.40 to −1.72 for O.", "An imaginary frequency means that in r²SCAN the crystal would distort along that vibration. Moving the atoms along the vibration at 166i cm⁻¹ would lower the space group to Imm2 or Fmm2, or further, depending on how its components are combined."]}, "run_times": {"this_property": ["r²SCAN DFPT Γ-point phonons, permittivity and Born charges with their ground state (12 atoms, 100 k-points, further k-points of its own for the field's response): 22 s on 16 vCPUs (AMD EPYC)."]}}